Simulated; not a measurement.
{"material": "amorphous Si₇₈P₂₂ oxide", "family": "silicate glasses and oxynitrides", "design": {"base": "Si", "second": "P", "second_percent": 22, "third": null, "third_percent": 0, "fourth": null, "fourth_percent": 0, "nitrogen": 0}, "nominal_atomic_percent": {"O": 67.85, "P": 7.07, "Si": 25.08}, "method": "One cell of this glass, which learned potentials quenched from the melt and DFT then relaxed. One cell's values scatter about the glass's. Springs kept the hot anions from pairing. So fast a quench leaves more disorder than a real glass has, and the composition may really crystallise or unmix. VASP then calculated the cells in r²SCAN+rVV10 at one k-point, without spin. A learned potential proposes how the ions follow a strain or a field, and directions in which it slides are pinned. That can leave one cell's modulus a fifth too high. The moduli are Voigt's averages, an upper bound. Neighbours are counted within 1.32 times the cation's usual distance to its three nearest anions, and their means are over the cations. The mean bond length averages each kind of bond's median. The formation energy is from the elements' crystals and molecules, with no correction. The electrons' responses are plain r²SCAN's. The spectrum is of independent electrons on a finer mesh, with the empty bands raised by HSE06's shift. Tauc's line is fitted where α is 30,000 to 200,000 per cm, and no gap is given where it ends well below the cells' lowest transitions. The index is at 633 nm, from ε∞ in a finite field, with that spectrum's dispersion.", "check_against_measurements": {"summary": "Against measurements on dense films and bulk glasses of oxides and oxynitrides, this method's mean error, and its root-mean-square error in a change, were: density 1% low and 5% (45 cases); Young's modulus 18% low and 21% (29 cases); index 1% high and 3% (34 cases); dielectric constant κ 3% low and 37% (76 cases); Tauc gap 13% low and 23% (31 cases, and 1 with no value). Over amorphous materials of all sorts, they were 1% high and 2% for 50 bond lengths, and 1% high and 13% for 53 coordination numbers. No formation energy or thermal conductivity was compared.", "properties": {"density": {"bar": "met", "least_change_taken_as_resolved": "12%"}, "Young's modulus": {"bar": "missed, with an error in a change of 21% (23% among films), against a bar of 11% and 64% for predicting no change", "least_change_taken_as_resolved": "26%"}, "refractive index": {"bar": "missed, with an error in a change of 4.1% among films, against a bar of 3.5% and 19% for predicting no change", "least_change_taken_as_resolved": "7%"}, "dielectric constant κ": {"bar": "missed, with an error in a change of 37% (45% among films), against a bar of 15% and 90% for predicting no change", "least_change_taken_as_resolved": "57%"}, "Tauc gap": {"bar": "missed, with an error in a change of 23%, against a bar of 9% and 39% for predicting no change", "least_change_taken_as_resolved": "26%"}, "mean bond length": {"bar": "missed, with an error in a change of 2.7% among films, against a bar of 2% and 22% for predicting no change", "least_change_taken_as_resolved": "4%"}, "mean coordination number": {"bar": "missed, with an error in a change of 13% (15% among films), against a bar of 10% and 69% for predicting no change", "least_change_taken_as_resolved": "17%"}}}, "atoms_in_the_cell": {"O": 67, "P": 6, "Si": 26}, "density_g_per_cm3": 2.156, "youngs_modulus_gpa": 55.48, "mean_coordination": 4.0, "mean_bond_length_angstrom": 1.609, "formation_energy_ev_per_atom": -2.819, "static_dielectric_constant": 3.689, "refractive_index": 1.448, "tauc_gap_ev": 7.987, "bulk_modulus_gpa": 31.557, "shear_modulus_gpa": 22.983, "electronic_dielectric_constant": 2.076, "hse06_gap_between_levels_at_gamma_ev": 5.726, "failures": [], "structure_from_the_learned_potential": {"cubic_cell_side_angstrom": 11.497, "positions_angstrom": {"O": [[6.18, 10.604, 4.902], [7.357, 9.464, 7.865], [5.109, 11.468, 0.238], [1.389, 4.413, 7.554], [0.255, 7.963, 8.523], [11.489, 10.52, 8.906], [2.872, 8.304, 3.745], [9.787, 0.906, 7.971], [7.259, 5.281, 11.236], [3.07, 7.754, 6.416], [4.88, 8.497, 8.149], [5.279, 8.177, 4.996], [9.821, 4.956, 11.235], [2.025, 1.786, 5.723], [2.113, 10.627, 1.427], [0.341, 0.021, 6.558], [4.634, 5.53, 3.997], [1.117, 9.137, 10.833], [9.243, 7.6, 7.577], [5.971, 10.258, 9.839], [8.381, 7.891, 0.924], [6.082, 3.142, 8.145], [6.207, 3.979, 5.431], [7.381, 7.661, 10.019], [3.968, 9.252, 11.056], [0.678, 4.623, 9.996], [2.472, 6.324, 2.392], [10.887, 3.168, 8.573], [7.91, 8.641, 5.492], [0.632, 7.115, 4.043], [2.794, 1.193, 11.461], [8.464, 10.383, 1.696], [10.104, 1.829, 2.434], [8.183, 3.321, 9.788], [6.233, 9.346, 0.667], [2.998, 5.68, 11.352], [9.916, 7.311, 10.152], [0.872, 1.339, 1.793], [2.398, 9.288, 8.503], [3.405, 1.359, 2.478], [3.683, 3.513, 5.179], [0.737, 4.977, 0.996], [4.668, 1.671, 9.696], [10.85, 2.4, 6.09], [3.638, 10.13, 5.429], [8.454, 3.02, 0.822], [4.977, 2.504, 0.712], [4.436, 1.125, 5.473], [7.282, 5.415, 8.586], [5.217, 3.177, 3.252], [9.508, 0.661, 0.099], [0.495, 3.287, 3.435], [9.084, 9.707, 10.731], [8.586, 3.264, 7.269], [1.177, 8.296, 1.862], [5.276, 10.985, 7.367], [3.643, 2.396, 7.458], [3.031, 3.868, 1.781], [11.006, 2.768, 0.102], [3.001, 6.708, 8.863], [11.022, 10.2, 1.059], [10.69, 5.578, 8.236], [9.728, 10.024, 6.895], [5.199, 6.314, 10.087], [3.894, 4.2, 9.343], [6.977, 8.731, 3.095], [0.161, 0.868, 4.102]], "P": [[5.129, 4.241, 4.476], [1.686, 7.466, 3.11], [3.466, 2.238, 5.946], [0.278, 4.461, 8.485], [5.213, 9.995, 11.19], [0.075, 1.971, 2.976]], "Si": [[4.897, 11.071, 5.79], [2.324, 5.205, 1.247], [4.399, 1.356, 11.232], [9.562, 10.609, 0.514], [2.32, 0.718, 1.446], [6.767, 6.167, 9.949], [6.598, 9.028, 4.626], [10.387, 7.131, 8.608], [1.009, 9.565, 0.888], [3.321, 8.041, 7.997], [9.957, 2.434, 7.45], [3.72, 5.716, 9.918], [3.695, 8.509, 5.133], [4.17, 2.785, 2.105], [10.686, 11.087, 7.619], [5.848, 9.771, 8.292], [8.403, 4.154, 11.164], [9.752, 2.053, 0.848], [8.704, 8.121, 10.831], [11.308, 4.341, 11.362], [0.465, 1.322, 5.636], [4.597, 2.923, 8.682], [7.512, 9.076, 1.649], [7.526, 3.81, 8.372], [8.555, 8.918, 6.941], [0.957, 9.245, 9.23]]}}, "structure_relaxed_by_dft": {"cubic_cell_side_angstrom": 11.526, "positions_angstrom": {"O": [[6.172, 10.616, 4.928], [7.342, 9.469, 7.878], [5.01, 11.497, 0.164], [1.366, 4.483, 7.577], [0.238, 7.966, 8.563], [11.5, 10.528, 8.939], [2.876, 8.298, 3.772], [9.824, 0.917, 8.025], [7.307, 5.323, 11.269], [3.064, 7.758, 6.444], [4.872, 8.518, 8.172], [5.281, 8.187, 5.032], [9.88, 5.001, 11.305], [2.015, 1.75, 5.819], [2.142, 10.671, 1.378], [0.308, 11.517, 6.578], [4.73, 5.51, 4.076], [1.128, 9.138, 10.855], [9.248, 7.625, 7.607], [5.965, 10.277, 9.862], [8.357, 7.928, 0.927], [6.134, 3.182, 8.264], [6.068, 3.759, 5.507], [7.373, 7.713, 10.053], [4.031, 9.185, 11.117], [0.678, 4.639, 10.022], [2.538, 6.366, 2.355], [10.934, 3.184, 8.588], [7.918, 8.658, 5.505], [0.655, 7.07, 3.981], [2.742, 1.252, 11.457], [8.538, 10.39, 1.752], [10.178, 1.899, 2.47], [8.27, 3.367, 9.839], [6.283, 9.504, 0.685], [3.029, 5.689, 11.366], [9.901, 7.344, 10.186], [0.887, 1.339, 1.821], [2.384, 9.308, 8.519], [3.446, 1.363, 2.43], [3.6, 3.416, 4.984], [0.781, 4.988, 1.003], [4.58, 1.675, 9.635], [10.871, 2.384, 6.115], [3.628, 10.129, 5.453], [8.5, 3.058, 0.848], [4.974, 2.506, 0.627], [4.402, 1.086, 5.469], [7.362, 5.452, 8.624], [5.274, 3.201, 3.179], [9.551, 0.676, 0.169], [0.594, 3.268, 3.489], [9.105, 9.754, 10.791], [8.619, 3.272, 7.311], [1.231, 8.336, 1.869], [5.26, 11.008, 7.391], [3.73, 2.532, 7.36], [3.075, 3.885, 1.769], [11.049, 2.793, 0.116], [2.999, 6.74, 8.903], [11.08, 10.22, 1.054], [10.68, 5.588, 8.305], [9.704, 10.065, 6.948], [5.23, 6.294, 10.074], [3.873, 4.217, 9.341], [6.952, 8.771, 3.104], [0.181, 0.864, 4.121]], "P": [[5.108, 4.159, 4.475], [1.721, 7.468, 3.088], [3.457, 2.228, 5.898], [0.264, 4.492, 8.516], [5.218, 10.02, 11.214], [0.12, 1.982, 3.011]], "Si": [[4.884, 11.078, 5.812], [2.368, 5.22, 1.237], [4.345, 1.373, 11.18], [9.61, 10.643, 0.551], [2.327, 0.736, 1.42], [6.804, 6.198, 9.976], [6.598, 9.042, 4.646], [10.386, 7.151, 8.644], [1.039, 9.589, 0.878], [3.314, 8.061, 8.024], [9.992, 2.438, 7.482], [3.737, 5.731, 9.927], [3.691, 8.507, 5.161], [4.212, 2.789, 2.05], [10.692, 11.11, 7.66], [5.841, 9.792, 8.316], [8.46, 4.201, 11.223], [9.798, 2.089, 0.883], [8.7, 8.169, 10.87], [11.361, 4.366, 11.405], [0.455, 1.3, 5.668], [4.609, 2.968, 8.665], [7.527, 9.126, 1.673], [7.588, 3.84, 8.431], [8.553, 8.936, 6.964], [0.946, 9.254, 9.255]]}}, "run_times": ["melt and quench on the learned potential PET-MAD-S 1.6, 6 runs (96 to 103 atoms): 3,250 to 7,016 s each on 4 vCPUs (AMD EPYC, Intel Xeon).", "r²SCAN+rVV10 relaxation in VASP, 6 runs (96 to 103 atoms): 324 to 518 s each on 16 vCPUs (AMD EPYC, Intel Xeon).", "r²SCAN response to a field in VASP, 4 runs (96 to 103 atoms): 623 to 1,949 s each on 16 vCPUs (AMD EPYC, Intel Xeon).", "r²SCAN response to a field in VASP (again, by damped steps, as the Born charges had missed their sum rule), 3 runs (99 to 103 atoms): 948 to 2,749 s each on 16 vCPUs (AMD EPYC, Intel Xeon).", "r²SCAN+rVV10 force constants in VASP, 4 runs (96 to 103 atoms): 485 to 705 s each on 16 vCPUs (AMD EPYC, Intel Xeon).", "r²SCAN+rVV10 elastic constants in VASP, 6 runs (96 to 103 atoms): 597 to 1,178 s each on 16 vCPUs (AMD EPYC).", "HSE06 levels in VASP, 4 runs (96 to 103 atoms): 113 to 207 s each on 16 vCPUs (AMD EPYC, Intel Xeon).", "r²SCAN optical spectrum in VASP, 4 runs (96 to 103 atoms): 426 to 812 s each on 16 vCPUs (AMD EPYC, Intel Xeon)."]}